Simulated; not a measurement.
{"formula": "Fe2F5·2H2O", "space_group": "C2/c", "property": "effective masses", "method": {"name": "r²SCAN+U without spin–orbit coupling or phonons, as the bare bands' conductivity masses, averaged over each edge's carriers at 300 K", "program": "The DFT code and BoltzTraP2 26.3.1"}, "notes": ["A carrier's mass is the harmonic mean over directions.", "The distance to the next band is the least at one k-point, among the states within 0.1 eV of the edge.", "The moments are held in their order, which a real crystal may have lost at 300 K. Another order, even of nearly the same energy, can halve or double a heavy mass.", "Values are capped at 50 mₑ. A heavier mass is only rough, and the interpolation's noise can make it far too light.", "These masses can depend strongly on the U, and with the same U two codes differed by a quarter in one of our tests. Real carriers in such a crystal may hop as small polarons, which are left out.", "Coordinates of k are in the reciprocal axes of the conventional cell.", "The remaining notes are on the crystal's structure and ground state.", "In our tests on five chlorides and bromides, the gap in r²SCAN with a U was up to 1.5 eV too narrow. We have tested no fluoride, whose gap may be several eV too narrow.", "r²SCAN+U can choose the wrong magnetic order, or give one to a crystal that really has none.", "With a U, an order of the d orbitals can distort a crystal far more than it really does."], "caution": "Some of these results are doubtful; see the notes after them.", "structure": {"cell": {"a": 13.242, "b": 6.562, "c": 7.48, "beta": 123.98}, "sites": [["Fe", "4a", 0, 0, 0], ["Fe", "4c", 0.25, 0.25, 0], ["O", "8f", 0.1875, 0.4478, 0.438], ["H", "8f", 0.1608, 0.3716, 0.3077], ["H", "8f", 0.1654, 0.3664, 0.5198], ["F", "4e", 0, 0.0842, 0.25], ["F", "8f", 0.124, 0.2021, 0.669], ["F", "8f", 0.1256, 0.1996, 0.0774]], "relaxed_in": "r²SCAN+U (U = 2.5 eV on Fe)", "starting_structure": "a measured one from the Crystallography Open Database"}, "values": {"electron_mass_mₑ": "over 50", "electron_masses_by_direction_mₑ": {"at 19° from c": "over 50", "at 19° from the normal to the bc plane": "over 50", "along b": "over 50"}, "electron_density_of_states_mass_mₑ": 31, "effective_density_of_conduction_states_at_300_K_per_cm3": 4.3e+21, "conduction_bottom_at": "zone-boundary point k = (1, 0, −0.5)", "distance_to_the_next_conduction_band_of_its_spin_eV": 0.02, "hole_mass_mₑ": 42, "hole_masses_by_direction_mₑ": {"at 22° from the normal to the ab plane": 18, "along b": "over 50", "at 2° from [10−1]": "over 50"}, "hole_density_of_states_mass_mₑ": 22, "effective_density_of_valence_states_at_300_K_per_cm3": 2.7e+21, "valence_top_at": "zone-boundary point k = (0, 0, 0.5)", "distance_to_the_next_valence_band_of_its_spin_eV": 1.64}, "ground_state": {"method": "r²SCAN+U", "program": "dft", "energy_above_hull_meV_per_atom": 1, "magnetic_order": "antiferromagnetic", "kind_of_order_is_decided_in_this_method": false}, "notes_on_the_results": {"notes": ["Electrons, whose edge lies at the zone-boundary point k = (1, 0, −0.5): 69 mₑ at 19° from c, 170 at 19° from the normal to the bc plane and 370 along b, with a harmonic mean of 130. Their density-of-states mass, with all bands and valleys, is 31.0 mₑ. At the edge's own wavevector, the next band of its spin lies 0.04 eV higher. Among the states within 0.1 eV of the edge, that vertical distance falls to about 0.02 eV.", "Holes, whose edge lies at the zone-boundary point k = (0, 0, 0.5): 18.2 mₑ at 22° from the normal to the ab plane, 65 along b and 1400 at 2° from [10−1], with a harmonic mean of 42.2. Their density-of-states mass, with all bands and valleys, is 22.4 mₑ. At the edge's own wavevector, the next band of its spin lies 1.87 eV lower. Among the states within 0.1 eV of the edge, that vertical distance falls to about 1.64 eV.", "The gap of these bands, 0.86 eV, is well under HSE06's, 1.43, but HSE06 can overstate the gaps of such compounds, so either may be the nearer.", "The remaining notes are on the crystal's structure and ground state.", "The crystal's structure is within 0.1 Å of space group Imma.", "The crystal's relaxation began in space group Imma with 26 atoms in the primitive cell, and didn't keep that symmetry.", "The magnetic order is undecided, since the lowest states are too close to rank with confidence."], "on_the_method": {"known_error": "We have no test on magnets or on bands as narrow as its electrons' and holes', whose masses depend strongly on the functional and the U, and whose real carriers often hop as small polarons."}}, "run_times": {"this_property": ["r²SCAN+U single point with band energies, 4 runs (26 atoms, 144 k-points, spin-polarised): from 29 s (bands at 40 k-points) to 61 s (bands at 320 k-points) on 16 vCPUs (AMD EPYC), summing to 3.2 min.", "BoltzTraP2, band interpolation and Boltzmann transport (26 atoms, 8 bands, 122 irreducible k-points): 8 s on 4 vCPUs (AMD EPYC).", "Together these used 52 vCPU-minutes."]}}